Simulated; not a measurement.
{"formula": "PbF4", "space_group": "I4/mmm", "property": "quasiparticle band gap", "method": {"name": "G₀W₀ from r²SCAN, without phonons or spin–orbit coupling, but for the values that name the coupling", "program": "dft", "known_error": "In our tests on nine simple compounds of Tl, Pb or Bi, G₀W₀ from r²SCAN was 0.3 eV too wide on average with spin–orbit coupling."}, "notes": ["For the gap with spin–orbit coupling, each band edge is moved as the coupling moves it in r²SCAN.", "Excitons absorb light below this gap: in our calculations on halides by 0.1 eV in a network with a narrow gap, as in PbI₂, and by 0.5 to 2.3 eV where the gap is wide or the complexes are separate, as in NaCl, LiF and Cs₂TiBr₆.", "The DFT code gives the quasiparticle levels, and our own scripts extrapolate them in plane waves and k-points and interpolate them onto a denser mesh of k-points.", "Coordinates of k are in the reciprocal axes of the conventional cell.", "The remaining notes are on the crystal's structure and ground state.", "A real form can lie above another if it is made at high pressure or temperature. DFT can also misrank two forms, as r²SCAN puts rutile above anatase, and hcp Co above bcc."], "structure": {"cell": {"a": 4.276, "c": 7.72}, "sites": [["Pb", "2a", 0, 0, 0], ["F", "4c", 0, 0.5, 0], ["F", "4e", 0, 0, 0.2555]], "relaxed_in": "r²SCAN+rVV10", "starting_structure": "a measured one from the Crystallography Open Database"}, "values": {"band_gap_eV": 5.0, "gap_type": "indirect", "valence_top_at": "zone-boundary point k = (0.5, 0.5, 0)", "conduction_bottom_at": "Γ", "least_direct_gap_eV": 5.44, "least_direct_gap_at": "Γ", "numerical_error_eV": 0.07, "quasiparticle_weight_at_valence_top": 0.75, "quasiparticle_weight_at_conduction_bottom": 0.81, "gap_between_the_same_states_in_r²SCAN_eV": 2.77, "gap_between_the_same_states_with_bare_exchange_eV": 11.6, "band_gap_with_spin_orbit_eV": 5.02, "least_direct_gap_with_spin_orbit_eV": 5.45}, "ground_state": {"method": "r²SCAN+rVV10", "program": "dft", "energy_above_hull_meV_per_atom": 33, "band_gap_eV": 2.68, "band_gap_with_spin_orbit_eV": 2.7, "magnetic_order": "none"}, "notes_on_the_results": {"notes": ["G₀W₀ starts from r²SCAN without rVV10, whose gap on this structure is 2.70 eV.", "In r²SCAN, G₀W₀'s two edge states lie 0.07 eV farther apart than r²SCAN's own band edges.", "On 128 k-points, with the screening and the empty bands cut off at 100 eV, G₀W₀'s gap is an unconverged 4.81 eV. Extrapolating the mesh, from 32 and 128 points, changes that by −0.01 eV. Extrapolating the basis, by runs with harder PAW files and cutoffs of up to 400 eV on a coarser mesh, and by a remainder that is fitted to higher cutoffs in small cells, changes it by +0.20 eV. The numerical error is about ±0.07 eV, mostly from the basis.", "Spin–orbit coupling changes r²SCAN's gap by under 0.02 eV.", "The remaining notes are on the crystal's structure and ground state.", "The crystal lies 33 meV per atom above another structure of this formula, one from OQMD in space group I4_1/amd."]}, "run_times": {"this_property": ["G₀W₀@r²SCAN quasiparticle energies with their ground state, 5 runs (5 atoms): from 4 s (16 k-points, 181 bands, 100 eV screening cutoff) to 16 s (16 k-points, 697 bands, 260 eV screening cutoff) on 4 vCPUs (AMD EPYC), summing to 53 s.", "G₀W₀@r²SCAN quasiparticle energies with their ground state (5 atoms, 16 k-points, 1,307 bands, 400 eV screening cutoff): 28 s on 16 vCPUs (AMD EPYC).", "r²SCAN+rVV10 single point with band energies (5 atoms, 128 k-points, bands at 15 k-points): 3 s on 4 vCPUs (AMD EPYC).", "r²SCAN single point, 2 runs (5 atoms): 5 s (128 k-points) and 6 s (600 k-points) on 4 vCPUs (AMD EPYC).", "r²SCAN single point with band energies, 2 runs (5 atoms, 128 k-points): 3 s (bands at 7 k-points) and 6 s (bands at 90 k-points) on 4 vCPUs (AMD EPYC).", "r²SCAN+SOC single point with band energies (5 atoms, 128 k-points, with a search for the band edges over many further k-points): 5 s on 16 vCPUs (AMD EPYC).", "Together these used 14 vCPU-minutes."]}}